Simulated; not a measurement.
{"formula": "VCoB", "space_group": "P-62m", "property": "relaxed structure and formation energy", "method": {"name": "r²SCAN", "program": "dft", "known_error": "On magnetic metals in our tests, it missed measured formation enthalpies by 0.08 eV per atom and volumes by 2% on average. Its competing phases and elements may have used any of our builds. Put on one zero, their energies agreed within 0.13 meV per atom in nine of ten, but about one magnetic run in fifty ended in another state."}, "notes": ["A learned potential took the relaxation's first steps, and DFT finished it. No distortion of lower symmetry was looked for, except any that an order of spins or orbitals brings, so the crystal may be unstable against one.", "The hull is built from a list of measured and predicted phases of these elements, in the same method. Most of those were relaxed by a learned potential and then loosely by DFT, which in a few left the potential's cell as it was.", "In our tests the cohesive energies of 22 transition metals missed by 0.4 eV per atom on average, and a compound carries its elements' errors in proportion.", "The states at the Fermi level are averaged over about 0.1 eV.", "A label such as B1 counts that element's sites, in the structure's order.", "The formation energy is relative to bcc V, ferromagnetic fcc Co (lower in r²SCAN than its usual form) and α-rhombohedral B.", "r²SCAN puts the magnetic metals Cr, Fe and Co too low in energy beside many of their compounds, so one that has been made can seem unstable, most of all where that element is among its competing phases. In our tests, the formation energies of CoSb, Co₂P, Zr₂Co, HfCo₂, FeGe, FeSi and Cr₃Si lay about 0.1 to 0.2 eV per atom above measured ones, but those of Pt's alloys with Cr or Fe (CrPt₃, FePt, FePt₃ and Fe₃Pt) lay about as far below.", "r²SCAN can give a metal moments that are too large, or that the real one lacks, and can choose the wrong order."], "structure": {"cell": {"a": 5.771, "c": 2.946}, "sites": [["V", "3f", 0.4108, 0, 0], ["Co", "3g", 0.7497, 0, 0.5], ["B", "1a", 0, 0, 0], ["B", "2d", "1/3", "2/3", 0.5]], "relaxed_in": "r²SCAN", "before_relaxation": {"source": "a calculated one from the Open Quantum Materials Database", "space_group": "P-62m", "cell": {"a": 5.668, "c": 3.065}, "sites": [["V", "3f", 0.4136, 0, 0], ["Co", "3g", 0.7512, 0, 0.5], ["B", "1a", 0, 0, 0], ["B", "2d", "1/3", "2/3", 0.5]]}}, "values": {"formation_energy_eV_per_atom": -0.546, "energy_above_hull_meV_per_atom": 66, "cohesive_energy_eV_per_atom": 5.74, "band_gap_eV": 0.0, "states_at_fermi_level_per_eV_per_atom": 0.37, "unenhanced_sommerfeld_coefficient_mJ_per_K2_per_mol_of_atoms": 0.86, "density_g_per_cm3": 7.07, "volume_Å3_per_atom": 9.44, "magnetic_order": "ferromagnetic", "kind_of_order_is_decided_in_this_method": true, "net_moment_μB_per_formula_unit": 1.61, "dimensions_of_bonding": 3, "is_polar": false, "nearest_neighbours_Å": {"Co–B": 2.06, "V–B": 2.28}, "neighbours": {"V": "5 B (4 at 2.28 and 1 at 2.37 Å), 6 Co (2 at 2.45 and 4 at 2.54 Å) and 6 V (2 at 2.95 and 4 at 3.02 Å)", "Co": "4 B (2 at 2.06 and 2 at 2.20 Å), 6 V (2 at 2.45 and 4 at 2.54 Å) and 2 Co at 2.50 Å [CoB₄ tetrahedron, angles 91 to 117°]", "B1": "6 Co at 2.06 Å and 3 V at 2.37 Å [BCo₆V₃ tricapped trigonal prism]", "B2": "3 Co at 2.20 Å and 6 V at 2.28 Å"}, "lowest_mixture_of_other_formulas": [{"formula": "VB", "space_group": "Cmcm", "share_of_atoms": 0.667, "formation_energy_eV_per_atom": -0.917, "structure_is_from": "the Materials Project"}, {"formula": "Co", "share_of_atoms": 0.333}], "energy_above_that_mixture_meV_per_atom": 66}, "notes_on_the_results": {"notes": ["Another structure of this formula, one from OQMD in space group Pnma, lies 37 meV per atom above the crystal."]}, "run_times": {"relaxation_and_ground_state": ["The learned potential PET-OMat, first guess at the structure, which DFT may not use (9 atoms): 11 s on 4 vCPUs (Intel Xeon).", "r²SCAN single point, 11 runs (9 atoms): from 14 s (637 k-points, light settings) to 64 s (637 k-points, spin-polarised, light settings) on 4 vCPUs (Intel Xeon), summing to 6.5 min.", "r²SCAN single point, 10 runs (spin-polarised): from 16 s (18 atoms, 312 k-points, light settings) to 88 s (18 atoms, 900 k-points) on 16 vCPUs (Intel Xeon), summing to 7.0 min.", "r²SCAN relaxation, 5 runs (spin-polarised): from 26 s (18 atoms, 7×7×7 k-mesh, 6 steps) to 56 s (18 atoms, 245 k-points, 8 steps) on 16 vCPUs (Intel Xeon), summing to 3.1 min.", "r²SCAN single point with band energies (9 atoms, 1,800 k-points, bands at 228 k-points, spin-polarised): 25 s on 16 vCPUs (Intel Xeon).", "Together these used 3.3 vCPU-hours."]}}